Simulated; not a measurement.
{"material": "amorphous Zn₅₆In₄₄ oxide", "family": "amorphous oxide semiconductors", "design": {"base": "In", "second": "Zn", "second_percent": 56, "third": null, "third_percent": 0, "fourth": null, "fourth_percent": 0}, "nominal_atomic_percent": {"In": 19.82, "O": 54.95, "Zn": 25.23}, "method": "One cell of this glass, which learned potentials quenched from the melt and DFT then relaxed. One cell's values scatter about the glass's. Springs kept the hot anions from pairing. So fast a quench leaves more disorder than a real glass has, and the composition may really crystallise or unmix. VASP then calculated the cells in r²SCAN+rVV10 at one k-point, without spin. A cell counts as relaxed if no force is over 0.15 eV/Å. A learned potential proposes how the ions follow a strain or a field, and directions in which it slides are pinned. That can leave one cell's modulus a fifth too high. The moduli are Voigt's averages, an upper bound. Neighbours are counted within 1.32 times the cation's usual distance to its three nearest anions, and their means are over the cations. The mean bond length averages each kind of bond's median. The formation energy is from the elements' crystals and molecules, whose runs had their own cutoff and k-meshes, with no correction. The electrons' responses are plain r²SCAN's. The spectrum is of independent electrons on a finer mesh, with the empty bands raised by HSE06's shift. Tauc's line is fitted where α is 30,000 to 200,000 per cm, and no gap is given where it ends well below the cells' lowest transitions. The index is at 633 nm, from ε∞ in a finite field, with that spectrum's dispersion.", "check_against_measurements": {"summary": "Against measurements on dense films and bulk glasses of oxides and oxynitrides, this method's mean error, and its root-mean-square error in a change, were: density 1% low and 5% (45 cases); Young's modulus 18% low and 21% (29 cases); index 1% high and 3% (34 cases); dielectric constant κ 3% low and 37% (76 cases); Tauc gap 13% low and 23% (31 cases, and 1 with no value). Over amorphous materials of all sorts, they were 1% high and 2% for 50 bond lengths, and 1% high and 13% for 53 coordination numbers. No formation energy or thermal conductivity was compared.", "properties": {"density": {"bar": "met", "least_change_taken_as_resolved": "12%"}, "Young's modulus": {"bar": "missed, with an error in a change of 21% (23% among films), against a bar of 11% and 64% for predicting no change", "least_change_taken_as_resolved": "26%"}, "refractive index": {"bar": "missed, with an error in a change of 4.1% among films, against a bar of 3.5% and 19% for predicting no change", "least_change_taken_as_resolved": "7%"}, "dielectric constant κ": {"bar": "missed, with an error in a change of 37% (45% among films), against a bar of 15% and 90% for predicting no change", "least_change_taken_as_resolved": "57%"}, "mean bond length": {"bar": "missed, with an error in a change of 2.7% among films, against a bar of 2% and 22% for predicting no change", "least_change_taken_as_resolved": "4%"}, "mean coordination number": {"bar": "missed, with an error in a change of 13% (15% among films), against a bar of 10% and 69% for predicting no change", "least_change_taken_as_resolved": "17%"}}}, "atoms_in_the_cell": {"In": 20, "O": 55, "Zn": 25}, "density_g_per_cm3": 6.191, "youngs_modulus_gpa": 103.624, "mean_coordination": 4.756, "mean_bond_length_angstrom": 2.075, "formation_energy_ev_per_atom": -1.647, "bulk_modulus_gpa": 101.485, "shear_modulus_gpa": 38.962, "failures": [], "structure_from_the_learned_potential": {"cubic_cell_side_angstrom": 10.918, "positions_angstrom": {"In": [[7.468, 4.702, 4.268], [7.968, 2.381, 7.666], [9.306, 7.633, 4.775], [6.31, 8.15, 6.186], [0.308, 9.343, 9.742], [1.934, 1.075, 5.121], [5.418, 9.849, 2.944], [3.516, 8.633, 0.615], [0.733, 2.786, 2.966], [1.302, 9.528, 2.891], [9.076, 9.552, 1.658], [7.507, 1.919, 2.221], [3.063, 3.983, 10.758], [10.78, 3.802, 10.266], [2.07, 5.766, 2.475], [3.544, 1.249, 2.497], [7.543, 4.142, 10.214], [5.254, 1.473, 10.686], [2.554, 1.34, 9.149], [10.765, 4.623, 5.523]], "O": [[1.256, 5.179, 0.482], [0.632, 0.54, 9.64], [2.946, 8.002, 6.896], [4.137, 0.019, 9.356], [1.609, 3.216, 9.336], [6.282, 5.811, 2.894], [9.1, 9.803, 9.627], [7.566, 6.496, 5.497], [8.746, 3.899, 5.848], [10.882, 7.223, 9.575], [9.277, 1.038, 6.824], [9.062, 2.695, 9.545], [6.017, 1.875, 6.846], [5.235, 8.04, 1.734], [0.318, 4.798, 7.537], [8.976, 6.358, 3.189], [2.085, 7.75, 2.011], [8.798, 0.643, 1.119], [3.639, 4.322, 6.586], [2.275, 8.584, 9.881], [9.25, 5.107, 0.126], [10.08, 9.325, 3.648], [5.799, 3.384, 4.221], [5.479, 6.539, 7.284], [10.893, 6.885, 5.851], [8.221, 9.096, 6.046], [4.902, 8.171, 9.895], [10.918, 9.433, 7.546], [8.161, 7.901, 0.708], [1.875, 1.047, 7.144], [5.132, 9.672, 7.047], [6.85, 1.083, 9.321], [8.557, 7.036, 8.282], [4.432, 0.38, 4.377], [6.462, 3.11, 0.749], [3.359, 5.897, 4.287], [6.178, 5.737, 10.588], [7.737, 1.109, 4.224], [0.408, 4.842, 3.392], [3.739, 4.805, 1.624], [2.771, 2.716, 3.863], [1.327, 0.752, 3.002], [0.075, 2.624, 1.064], [8.693, 3.487, 2.949], [5.042, 8.422, 4.532], [1.908, 9.794, 4.955], [4.314, 2.873, 9.298], [5.705, 0.752, 1.802], [7.464, 9.237, 3.098], [3.114, 5.597, 9.268], [6.918, 4.144, 8.197], [3.378, 10.103, 2.066], [0.193, 2.506, 4.986], [0.16, 9.801, 1.009], [3.268, 1.938, 0.571]], "Zn": [[8.465, 10.312, 4.548], [7.404, 5.782, 7.323], [7.414, 7.299, 2.478], [1.704, 6.64, 10.119], [9.079, 6.95, 10.226], [4.704, 6.894, 3.337], [9.213, 2.075, 5.096], [2.184, 4.423, 7.871], [3.69, 6.33, 6.295], [5.62, 4.809, 1.401], [3.763, 9.538, 5.568], [5.856, 1.59, 4.956], [4.899, 6.316, 9.135], [5.613, 0.323, 7.99], [5.063, 3.458, 7.615], [10.447, 6.564, 7.789], [8.576, 0.68, 10.07], [8.948, 9.102, 7.852], [3.776, 8.995, 8.487], [1.177, 8.525, 6.334], [6.374, 7.72, 0.05], [0.075, 0.802, 0.654], [9.664, 4.966, 2.067], [0.03, 0.542, 7.623], [4.018, 4.049, 4.572]]}}, "structure_relaxed_by_dft": {"cubic_cell_side_angstrom": 10.887, "positions_angstrom": {"In": [[7.464, 4.686, 4.25], [7.949, 2.38, 7.616], [9.286, 7.609, 4.765], [6.296, 8.116, 6.162], [0.297, 9.318, 9.716], [1.945, 1.075, 5.1], [5.406, 9.821, 2.944], [3.511, 8.624, 0.603], [0.71, 2.788, 2.956], [1.296, 9.499, 2.877], [9.049, 9.534, 1.662], [7.489, 1.917, 2.223], [3.054, 3.969, 10.721], [10.749, 3.803, 10.198], [2.059, 5.745, 2.463], [3.528, 1.251, 2.48], [7.521, 4.12, 10.177], [5.244, 1.464, 10.657], [2.542, 1.32, 9.132], [10.741, 4.603, 5.531]], "O": [[1.246, 5.163, 0.487], [0.619, 0.54, 9.609], [2.93, 7.979, 6.875], [4.128, 0.005, 9.345], [1.613, 3.193, 9.307], [6.266, 5.791, 2.897], [9.063, 9.778, 9.616], [7.555, 6.47, 5.473], [8.715, 3.881, 5.853], [10.844, 7.205, 9.561], [9.237, 1.013, 6.778], [9.042, 2.691, 9.492], [5.998, 1.868, 6.827], [5.224, 8.024, 1.724], [0.279, 4.769, 7.565], [8.969, 6.345, 3.171], [2.083, 7.726, 1.994], [8.786, 0.654, 1.129], [3.607, 4.296, 6.553], [2.265, 8.574, 9.847], [9.221, 5.085, 0.116], [10.063, 9.3, 3.654], [5.794, 3.367, 4.183], [5.456, 6.509, 7.243], [10.872, 6.846, 5.841], [8.192, 9.067, 6.032], [4.888, 8.142, 9.855], [10.871, 9.395, 7.53], [8.135, 7.891, 0.714], [1.884, 1.026, 7.124], [5.132, 9.64, 7.016], [6.836, 1.085, 9.299], [8.509, 7.023, 8.266], [4.387, 0.378, 4.378], [6.454, 3.094, 0.754], [3.334, 5.887, 4.269], [6.171, 5.718, 10.557], [7.703, 1.105, 4.209], [0.413, 4.838, 3.408], [3.73, 4.78, 1.623], [2.759, 2.717, 3.835], [1.296, 0.754, 2.978], [0.084, 2.641, 1.042], [8.705, 3.463, 2.959], [5.026, 8.398, 4.515], [1.89, 9.77, 4.935], [4.32, 2.868, 9.282], [5.688, 0.747, 1.806], [7.447, 9.215, 3.102], [3.104, 5.58, 9.242], [6.887, 4.126, 8.172], [3.361, 10.078, 2.063], [0.204, 2.501, 4.989], [0.158, 9.758, 1.004], [3.244, 1.926, 0.558]], "Zn": [[8.462, 10.296, 4.56], [7.391, 5.748, 7.297], [7.391, 7.278, 2.473], [1.705, 6.636, 10.101], [9.042, 6.927, 10.207], [4.684, 6.876, 3.317], [9.191, 2.074, 5.046], [2.165, 4.406, 7.845], [3.669, 6.305, 6.268], [5.611, 4.794, 1.403], [3.741, 9.506, 5.557], [5.819, 1.579, 4.948], [4.895, 6.284, 9.098], [5.614, 0.306, 7.974], [5.037, 3.452, 7.588], [10.41, 6.562, 7.776], [8.566, 0.693, 10.039], [8.894, 9.088, 7.838], [3.761, 8.965, 8.452], [1.163, 8.509, 6.312], [6.36, 7.706, 0.043], [0.085, 0.806, 0.664], [9.668, 4.96, 2.045], [0.023, 0.538, 7.585], [4.013, 4.04, 4.535]]}}, "run_times": ["melt and quench on the learned potential PET-MAD-S 1.6 (with VASP's single points, to correct its pressure), 6 runs (100 to 102 atoms): 3,914 to 7,407 s each on 16 vCPUs (AMD EPYC, Intel Xeon).", "r²SCAN+rVV10 relaxation in VASP, 6 runs (100 to 102 atoms): 752 to 4,712 s each on 16 vCPUs (AMD EPYC, Intel Xeon).", "r²SCAN response to a field in VASP, 4 runs (100 to 102 atoms): 2,136 to 4,246 s each on 16 vCPUs (AMD EPYC, Intel Xeon).", "r²SCAN+rVV10 force constants in VASP, 4 runs (100 to 102 atoms): 1,724 to 2,248 s each on 16 vCPUs (AMD EPYC, Intel Xeon).", "r²SCAN+rVV10 elastic constants in VASP, 6 runs (100 to 102 atoms): 2,615 to 5,811 s each on 16 vCPUs (AMD EPYC, Intel Xeon).", "HSE06 levels in VASP, 4 runs (100 to 102 atoms): 264 to 560 s each on 16 vCPUs (AMD EPYC, Intel Xeon).", "r²SCAN optical spectrum in VASP, 4 runs (100 to 102 atoms): 1,639 to 3,078 s each on 16 vCPUs (AMD EPYC)."]}